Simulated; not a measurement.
{"formula": "K2Hg2Te2Se", "space_group": "C2/m", "property": "refractive index and optical absorption", "method": {"name": "r²SCAN+rVV10 by independent particles, moved to HSE06's gap, without excitons, local fields, phonons or spin–orbit coupling", "program": "dft", "known_error": "In our tests on 54 crystals with direct gaps over 1.2 eV, it missed the refractive index measured below the gap by 3% on average, while Abbe numbers were about a quarter too high, and absorption near the edge was often only half the measured."}, "notes": ["If p, d or f levels of Hg and Te form a band edge, spin–orbit coupling mixes them, which can brighten a weak or forbidden transition, though not one that parity forbids, and can shrink the spread between polarisations.", "The onsets share the error of HSE06's gap. In our tests on 150 semiconductors to which it gave 1 to 4 eV, HSE06 missed the measured gap by 0.3 eV on average, and was up to about 1 eV too narrow in ionic ones.", "Coordinates of k are in the reciprocal axes of the conventional cell.", "The remaining notes are on the crystal's structure and ground state.", "Without spin–orbit coupling, a narrow gap in r²SCAN+rVV10 of a compound of Sb, Te, Hg or Tl can be too wide as well as too narrow.", "With spin–orbit coupling a gap in r²SCAN+rVV10 is usually too narrow, so it needn't be nearer the real one than the gap without."], "caution": "Some of these results are doubtful; see the notes after them.", "structure": {"cell": {"a": 15.144, "b": 4.58, "c": 8.391, "beta": 124.4}, "sites": [["K", "4i", 0.4449, 0, 0.1967], ["Hg", "4i", 0.2007, 0, 0.2974], ["Te", "4i", 0.1739, 0, 0.6359], ["Se", "2a", 0, 0, 0]], "relaxed_in": "r²SCAN+rVV10", "starting_structure": "a calculated one from the Alexandria database"}, "values": {"refractive_index_at_long_wavelengths": 2.8, "electronic_permittivity": 7.82, "refractive_index_at_589_nm": 3.21, "refractive_index_at_589_nm_by_polarisation": {"along b": 2.81, "at 13° from a": 3.03, "at 47° from c": 3.74}, "birefringence_at_long_wavelengths": 0.529, "birefringence_at_589_nm": 0.928, "abbe_number": null, "onset_of_direct_absorption_at_1_per_μm_eV": 1.4, "onset_above_band_gap_eV": 0.25, "onset_of_direct_absorption_at_10_per_μm_eV": 1.73, "direct_absorption_at_589_nm_per_μm": 14, "efficiency_of_an_ideal_solar_cell_0.5_μm_thick_by_direct_absorption_percent": 25.3}, "ground_state": {"method": "r²SCAN+rVV10", "program": "dft", "energy_above_hull_meV_per_atom": 45, "magnetic_order": "none"}, "notes_on_the_results": {"notes": ["Every transition is moved up by 0.49 eV, which makes the least direct gap 1.40 eV, as in HSE06. The band gap in HSE06 is 1.15 eV, and without phonons nothing is absorbed between the two.", "The transition across r²SCAN+rVV10's least direct gap, at a point near k = (0.73, 0, 0.25), is weak: its Kane energy 2|p|²/m is 0.80 eV, as a mean over polarisations. The first transition at that point whose mean Kane energy is 1 eV or more lies 0.25 eV higher.", "Some polarisation reaches 1 per μm at 1.40 eV, and at 1.68 eV all of them do, a spread of 0.29 eV. The first polarisation lies along b and the last at 3° from c, 90° apart.", "Up to 8 eV, the mean ε₂, smoothed by 0.1 eV, has peaks of 9.2 at 2.6 eV, 6.8 at 3.4 eV and 6.6 at 5.0 eV.", "Light of 589 nm lies above the direct gap, so the index there is the real part of a complex one, which we haven't tested and which can change fast with the wavelength. The mean index rises by 0.0698 from 656 to 486 nm, for an Abbe number of 31.9, which doesn't count, since the crystal absorbs at or near those wavelengths.", "Sunlight (AM1.5G) offers 42.5 mA/cm² above the band gap of 1.15 eV, of which a film 500 nm thick on a mirror, with no reflection at its front, absorbs 32.5 by direct transitions. With only the radiative loss of a perfect absorber with that gap, a film's efficiency would be 25.3%.", "Spin–orbit coupling, which is left out, narrows the least direct gap by 0.22 eV, and may move the onsets by as much."]}, "run_times": {"this_property": ["HSE06 single point with band energies (7 atoms, 72 k-points, bands at 6 k-points): 29 s on 16 vCPUs (Intel Xeon).", "r²SCAN+rVV10 single point with independent-particle optics (7 atoms, 135 k-points, 95 bands, k·p interpolation between the k-points): 88 s on 4 vCPUs (Intel Xeon).", "r²SCAN+rVV10 single point with independent-particle optics (7 atoms, 135 k-points, 1 k-point for the optics, 13 empty bands): 49 s on 4 vCPUs (Intel Xeon).", "Together these used 17 vCPU-minutes."]}}